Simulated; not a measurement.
{"formula": "Mg2Mo3O8", "space_group": "P6_3mc", "property": "Seebeck coefficient against doping and temperature", "of": {"carriers": "electrons"}, "method": {"name": "Boltzmann equation at a constant relaxation time, on HSE06's bands with spin–orbit coupling, as our own script fitted them to its levels and r²SCAN's", "program": "The DFT code and BoltzTraP2 26.3.1", "known_error": "In our only tests with gaps over 1 eV in r²SCAN, on three oxides and TiCoSb, whose gaps reach 2.2 eV, it fell short of all 14 measured coefficients, typically by a third."}, "notes": ["BoltzTraP2 interpolated the bands from 63 k-points that symmetry leaves distinct, and misses further points near the edges by about 1 meV.", "Each mass is that of one parabolic band with as many electrons and the same conductivity or Seebeck coefficient.", "The values without an axis are for grains of all orientations side by side.", "While one sign of carrier conducts, the coefficient depends on how the relaxation time changes with energy, and not on its length. The second set of values has scattering in proportion to the density of states, which in doped crystals missed measurements by more, nearly always falling short, and sometimes had the wrong sign.", "Doping only moves the Fermi level in the static crystal's bands, which is crude at 10²¹ per cm³. Phonon drag and polarons are left out, and whether the crystal can be so doped or so heated isn't calculated.", "The remaining notes are on the crystal's structure and ground state.", "A real form can lie above another if it is made at high pressure or temperature. DFT can also misrank two forms, as r²SCAN puts rutile above anatase, and hcp Co above bcc.", "A U works against bonds between atoms of Mo or W, and favours moments in their place. There are such bonds in this crystal, whose energy above the hull may therefore be much too high, unless the competing phases have them too.", "In our tests on oxides, the gap in r²SCAN with a U missed measured ones by 0.5 eV on average, and was about as often too wide as too narrow."], "caution": "Some of these results are doubtful; see the notes after them.", "values": {"net_doping_per_cm3": [1e+18, 1e+19, 1e+20, 1e+21], "seebeck_coefficient_microvolt_per_K": {"300 K": [-718, -519, -323, -145], "600 K": [-798, -600, -402, -208], "900 K": [-828, -630, -431, -233]}, "seebeck_coefficient_with_scattering_by_density_of_states_microvolt_per_K": {"300 K": [-652, -454, -260, -95], "600 K": [-789, -591, -395, -219], "900 K": [-859, -661, -463, -274]}, "seebeck_coefficient_by_axis_microvolt_per_K": {"a": {"300 K": [-722, -523, -327, -149], "600 K": [-804, -605, -407, -213], "900 K": [-832, -634, -435, -237]}, "c": {"300 K": [-690, -492, -295, -107], "600 K": [-747, -549, -350, -150], "900 K": [-769, -571, -373, -170]}}, "conductivity_over_relaxation_time_1e18_per_ohm_m_s": {"300 K": [0.0086, 0.086, 0.84, 7.1], "600 K": [0.006, 0.059, 0.59, 5.4], "900 K": [0.005, 0.05, 0.49, 4.7]}, "conductivity_over_relaxation_time_by_axis_1e18_per_ohm_m_s": {"a": {"300 K": [0.011, 0.11, 1.1, 9.5], "600 K": [0.0081, 0.081, 0.81, 7.5], "900 K": [0.0069, 0.069, 0.69, 6.6]}, "c": {"300 K": [0.0032, 0.032, 0.31, 2.3], "600 K": [0.0016, 0.016, 0.16, 1.3], "900 K": [0.001, 0.01, 0.1, 0.88]}}, "undoped_seebeck_coefficient_microvolt_per_K": {"900 K": -262}, "undoped_seebeck_coefficient_with_scattering_by_density_of_states_microvolt_per_K": {"900 K": -582}, "undoped_seebeck_coefficient_by_axis_microvolt_per_K": {"a": {"900 K": -270}, "c": {"900 K": -153}}, "undoped_conductivity_over_relaxation_time_1e18_per_ohm_m_s": {"900 K": 0.00014}, "undoped_conductivity_over_relaxation_time_by_axis_1e18_per_ohm_m_s": {"a": {"900 K": 0.0002}, "c": {"900 K": 3.2e-05}}, "undoped_carriers_of_each_sign_per_cm3": {"900 K": 1.8e+16}, "fermi_level_above_the_conduction_band_bottom_eV": {"300 K": [-0.16, -0.1, -0.03, 0.04], "600 K": [-0.37, -0.25, -0.13, 0.0], "900 K": [-0.6, -0.42, -0.24, -0.06]}, "conductivity_mass_in_electron_masses": {"300 K": [3.3, 3.3, 3.3, 4.0], "600 K": [4.7, 4.7, 4.8, 5.2], "900 K": [5.7, 5.7, 5.7, 6.0]}, "seebeck_mass_in_electron_masses": {"300 K": [5.7, 5.7, 5.7, 5.8], "600 K": [5.3, 5.3, 5.3, 5.2], "900 K": [4.4, 4.4, 4.4, 4.2]}, "highest_power_factor_over_relaxation_time_1e10_W_per_m_K2_s": {"300 K": 15, "600 K": 24, "900 K": 25}, "doping_at_that_power_factor_per_cm3": {"300 K": 8e+20, "600 K": 1e+21, "900 K": 1e+21}, "seebeck_coefficient_at_that_power_factor_microvolt_per_K": {"300 K": -163, "600 K": -208, "900 K": -233}, "gap_of_these_bands_eV": 1.89}, "structure": {"cell": {"a": 5.762, "c": 10.334}, "sites": [["Mg", "2b", "1/3", "2/3", 0], ["Mg", "2b", "1/3", "2/3", 0.393], ["Mo", "6c", 0.1824, 0.8176, 0.6791], ["O", "2a", 0, 0, 0.0829], ["O", "2b", "1/3", "2/3", 0.8172], ["O", "6c", 0.1691, 0.8309, 0.2714], ["O", "6c", 0.4833, 0.5167, 0.5482]], "relaxed_in": "r²SCAN+U (U = 2.7 eV on Mo)", "starting_structure": "a calculated one from the Materials Project"}, "ground_state": {"method": "r²SCAN+U", "program": "dft", "energy_above_hull_meV_per_atom": 126, "magnetic_order": "none"}, "notes_on_the_results": {"notes": ["The bands are r²SCAN's, corrected by a fit to HSE06's own levels at 36 k-points. Near the edges the fit misses a point that is left out of it by about 3 meV, on average.", "The bands have a gap of 1.89 eV, against a gap of 1.04 eV in r²SCAN with spin–orbit coupling.", "Within 0.3 eV of their bottom, the conduction bands have minima at M (3 valleys) and at L (3 valleys, 0.06 eV higher). Valleys with a barrier of under 15 meV between them count as one.", "The undoped values hang on the gap, and the coefficient above all on the assumption that electrons and holes have the same relaxation time. At 900 K they hold only for a perfect crystal, since a real one's defects can outnumber so few carriers. At 900 K the coefficient can be tens of μV/K off, since the sums count no state over 18 kT from the Fermi level. At 300 and 600 K the gap is too wide for the sums to give them.", "The highest power factor is sought among the dopings of 10¹⁷ to 10²¹ per cm³ that give the coefficient the carriers' own sign, and leave the Fermi level within 0.5 eV of the gap. At 600 and 900 K it is still rising at one of those limits.", "The remaining notes are on the crystal's structure and ground state.", "Another structure of this formula, one from our own calculations in space group P6_3mc too but with its atoms arranged differently, lies 58 meV per atom below the crystal."]}, "run_times": {"this_property": ["r²SCAN single point, 2 runs (26 atoms): 12 s (48 k-points) and 24 s (196 k-points) on 4 vCPUs (AMD EPYC).", "r²SCAN single point with band energies, 2 runs (26 atoms, 48 k-points): 8 s (bands at 26 k-points) and 17 s (bands at 41 k-points) on 16 vCPUs (AMD EPYC).", "r²SCAN+SOC single point with band energies, 4 runs (26 atoms, 48 k-points): from 17 s (bands at 6 k-points) to 79 s (bands at 71 k-points) on 16 vCPUs (AMD EPYC), summing to 2.6 min.", "Gaussian-process model of a hybrid's correction to the bands, 3 runs: 1 to 2 s each on 4 vCPUs (Intel Xeon), summing to 5 s.", "HSE06+SOC single point with band energies, 5 runs (26 atoms, 18 k-points, bands at 6 k-points, light settings): 2.0 to 2.7 min each on 32 vCPUs (AMD EPYC), summing to 12 min.", "BoltzTraP2, band interpolation and Boltzmann transport (26 atoms, 24 bands, 63 irreducible k-points): 6 s on 4 vCPUs (Intel Xeon).", "BoltzTraP2, band interpolation and search for valleys (26 atoms, 24 bands, 63 irreducible k-points): 3 s on 4 vCPUs (Intel Xeon).", "Together these used 7.1 vCPU-hours."]}}